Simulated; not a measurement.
{"step": "cyclo[C(CH2CH3)(SiI)CHCHCHCH]* → cyclo[C(CH2CH3)(Si)CHCHCHCH]* + I*", "face": "CsCl-type RuSi(110)", "about": "Part of a network of reactions for the thermal atomic layer deposition of RuSi on itself. The slab was cut from the crystal at rev-vdW-DF2's lattice (a = 2.931 Å), and is 6.3 Å thick, with its lowest 50% of atoms held and Ru and Si outermost. In rev-vdW-DF2 it had the lowest surface energy of 8 endings of 5 low-index faces that aren't polar, each in its smallest cell, at chemical potentials midway between those of the film's equilibria with its two neighbouring solids. In rev-vdW-DF2's tests of this slab with Cl, CO and an adatom, a finer k-mesh than the energies' moved an energy of adsorption by up to 0.03 eV (1.5%), a wider cell (where the site was the same) by 0.02 eV (1.1%), and more held layers by 0.04 eV (2.2%), where the percentages are of those energies' mean size. The film is taken to be this form of the crystal, though it may grow in another, or be amorphous.", "method": "Plane-wave PAW DFT in our DFT code. rev-vdW-DF2 made the structures and vibrations, from starts that learned potentials proposed, and r²SCAN+rVV10, optB88-vdW and RPBE are single points on those structures. optB88-vdW is close kin to rev-vdW-DF2, so their agreement shows little, and RPBE has no dispersion, so it binds large fragments too weakly. A star marks what is adsorbed. Each fragment is alone in its cell on a clean face, where a film that grows is crowded and rough. Energies are electronic, with no zero-point energy unless they say so. The slab is Ru32Si32, with its lowest 32 atoms held, in a cell of 0.97 nm² by 25 Å, with a dipole correction. Its k-mesh is 2×2 shifted for structures and 3×3 for energies, which are extrapolated from a Gaussian smearing of 0.2 eV. Each energy had a search for lower electronic states. rev-vdW-DF2's also tested for a magnet, and the other methods have spin only where it found one. Wavenumbers are with the slab held still, so by the reduced mass the stretch of a bond to one of its atoms is too low, by up to about half where that atom is much the lighter. Reactants and products are each at their lowest found, and apart, from runs that aren't among those timed here. Atoms count as bonded within 1.22 times the sum of their covalent radii plus 0.1 Å, and hollows of different stacking aren't told apart.", "search": "The learned potential PET-MAD began 18 scans and 40 guesses with the bonds half made, and refined the lowest, which it also tried at 24 other places. Another learned potential climbed from 32 copies of the lowest tops. DFT tried 2 of the lowest paths, and a lower one may exist. Moves between sites and conformers are taken to be faster than the step. One calculator jumped between all these structures, which is the likely cause of any warning on its trajectory's energy.", "known_errors": ["Against 15 barriers of small molecules on Ru, Rh, Ir and NiAl, derived from measurements (three are those of functionals that match molecular beams, one of them RPBE), the mean absolute error was 0.41 eV (46% of the mean size) in rev-vdW-DF2, 0.50 (55%) in r²SCAN+rVV10, 0.35 (39%) in optB88-vdW and 0.16 (18%) in RPBE. On average rev-vdW-DF2 put the 7 from the gas 0.56 eV (77%) too low, the 5 splittings on the surface 0.29 eV (31%) too low and the 3 recombinations 0.28 eV (22%) too high. In rev-vdW-DF2, 29 differences between them of over 0.2 eV (0.87 on average) were 58% off, and 86% had the right sign. So rev-vdW-DF2 missed our pass mark (0.2 eV and 25%, with differences under 50% off and 85% right in sign). RPBE met it. Trends between faces are barely tested. No measured case had a halogen, a precursor or a large ligand, or was on Mo or a silicide.", "A random 162 steps were searched again on PET-MAD alone, about three times as hard and from another seed. In rev-vdW-DF2 its top was over 0.1 eV lower (about 14% of a typical barrier) in 24, and that much higher in 11. Only 10 of the lower ones were converged saddles that lead to the products, and those were at most 0.5 eV lower.", "As a test of the program alone, VASP made r²SCAN+rVV10 single points on the same structures for 1099 steps of smaller fragments without spin. Its barriers differed from our DFT code's by a mean 0.004 eV (0.6% of their mean size), and by at most 0.03."], "outcome": "The top is a saddle that was converged on DFT's forces, with a negative curvature along its mode. DFT relaxations from its two sides gave the structures before and after it. Those could stop at 0.05 eV/Å, so either may be a shelf and no true minimum. It's the highest point of a path of several stages, not all of which DFT followed. This stage only stretches the bond past its limit, and the step then ends over a later saddle, 0.02 eV lower in rev-vdW-DF2.", "top_above_the_reactants_eV": {"rev-vdW-DF2": 0.19, "r²SCAN+rVV10": 0.27, "optB88-vdW": 0.26, "RPBE": 0.49, "range": "0.30 eV, 99% of their mean size (0.08 eV without RPBE)"}, "reaction_energy_eV": {"rev-vdW-DF2": -0.13, "r²SCAN+rVV10": -0.1, "optB88-vdW": -0.05, "RPBE": 0.04, "range": "0.17 eV, of values near zero (0.08 eV without RPBE)", "signs": "differ, but only by RPBE's"}, "rates": {"about": "By transition-state theory, at kT/h over the highest in free energy of the top and the two sides, with no tunnelling, diffusion or count of equivalent paths. Where two fragments meet, a constant is per site, and is to be multiplied by both coverages. The adsorbate's atoms vibrate harmonically on a rigid slab, with imaginary modes and those under 50 cm⁻¹ raised to that, which understates the entropy of what is loosely bound.", "°C": [200, 300, 400], "forward": {"rev-vdW-DF2_zero_point_change_to_the_top_eV": -0.02, "rev-vdW-DF2_prefactor_over_the_top_at_300_°C_per_s": "2.5e+12", "log10_rate_constant_per_s": {"rev-vdW-DF2": [10.6, 10.9, 11.1], "r²SCAN+rVV10": [9.7, 10.2, 10.5], "optB88-vdW": [9.8, 10.3, 10.6], "RPBE": [7.4, 8.3, 8.9], "range": [3.2, 2.6, 2.2], "range_without_RPBE": [0.9, 0.7, 0.6]}}, "backward": {"rev-vdW-DF2_zero_point_change_to_the_top_eV": 0.0, "rev-vdW-DF2_prefactor_over_the_top_at_300_°C_per_s": "1.5e+12", "log10_rate_constant_per_s": {"rev-vdW-DF2": [8.8, 9.4, 9.8], "r²SCAN+rVV10": [8.2, 8.9, 9.4], "optB88-vdW": [8.9, 9.5, 9.9], "RPBE": [7.4, 8.3, 8.8], "range": [1.5, 1.2, 1.1], "range_without_RPBE": [0.7, 0.6, 0.5]}}}, "in_rev-vdW-DF2": {"apart": {"cyclo[C(CH2CH3)(SiI)CHCHCHCH]*": "Si to 2 Ru and 1 Si; C to 1 Ru (×4)", "cyclo[C(CH2CH3)(Si)CHCHCHCH]*": "Si to 2 Ru and 1 Si; C to 1 Ru (×4)", "I*": "I to 2 Ru"}, "along_the_path": {"before": {"eV_against_the_top_on_the_structures_mesh": -0.14, "parting_Si9–I10_Å": 2.63, "bonded": "Si to 2 Ru and 1 Si; I to 1 Ru; C to 1 Ru (×4)"}, "top": {"eV_against_the_top_on_the_structures_mesh": 0.0, "parting_Si9–I10_Å": 3.1, "bonded": "Si to 2 Ru and 1 Si; I to 2 Ru; C to 1 Ru (×4)"}, "after": {"eV_against_the_top_on_the_structures_mesh": -0.02, "parting_Si9–I10_Å": 3.43, "bonded": "Si to 2 Ru and 1 Si; I to 2 Ru; C to 1 Ru (×4)"}}, "at_the_top": {"bonds_to_the_slab_Å": {"Si9–Ru(s)": [2.37, 2.51], "Si9–Si(s)": [2.44], "I10–Ru(s)": [2.79, 3.15], "C11–Ru(s)": [2.3], "C13–Ru(s)": [2.27], "C15–Ru(s)": [2.27], "C17–Ru(s)": [2.32]}, "own_bonds_Å": {"C1–C5": 1.53, "C5–C8": 1.56, "C8–Si9": 1.98, "Si9–I10": 3.1, "C8–C11": 1.53, "C11–C13": 1.42, "C13–C15": 1.49, "C8–C17": 1.53, "C15–C17": 1.42}, "bader_charge_e": -0.2, "bader_charges_e": {"C1": 0.02, "C5": 0.05, "C8": -0.54, "Si9": 0.87, "I10": -0.27, "C11": -0.13, "C13": -0.13, "C15": -0.13, "C17": -0.12}, "work_function_eV": {"clean": 5.14, "with_it": 4.12}, "d_band_centre_of_the_bonded_atoms_when_clean_eV": -1.33, "largest_move_of_a_slab_atom_Å": 0.23, "wavenumbers_cm-1": "27i 42 76 83 103 135 152 174 182 209 258 269 303 347 371 415 435 557 595 729 747 777 804 806 847 887 910 919 962 981 1014 1036 1054 1075 1114 1217 1255 1290 1295 1314 1361 1365 1424 1439 1446 2905 2925 2956 2990 3014 3073 3079 3088 3092", "structure_Å": "C1 0.00 0.00 4.72; H2 0.00 -0.12 5.81; H3 0.85 -0.58 4.32; H4 0.19 1.06 4.49; C5 -1.33 -0.48 4.13; H6 -2.16 0.10 4.58; H7 -1.49 -1.53 4.41; C8 -1.45 -0.36 2.58; Si9 0.10 -1.26 1.75; I10 -0.79 -4.13 2.53; C11 -1.52 1.13 2.21; H12 -0.76 1.81 2.60; C13 -2.89 1.50 2.13; H14 -3.28 2.46 2.48; C15 -3.72 0.27 2.13; H16 -4.75 0.27 2.49; C17 -2.85 -0.85 2.21; H18 -3.18 -1.82 2.59; Si(s) -1.19 -0.59 -0.21; Ru(s) 1.46 -0.62 -0.08; Ru(s) -0.25 -3.05 0.02; Ru(s) -1.94 -5.37 -0.13; Ru(s) -2.00 1.74 0.05; Ru(s) -3.63 -0.60 0.03"}}, "run_times": ["a search for a fragment's poses with the learned potential PET-MAD (82 atoms): 552 s on 16 vCPUs (Intel Xeon).", "a search for a step's saddles with the learned potential PET-MAD (82 atoms): 591 s on 16 vCPUs (AMD EPYC).", "rev-vdW-DF2 search for a saddle and its ends in our DFT code, with the learned potential PET-MAD choosing the steps, 3 runs (82 atoms): 321 to 1,403 s each on 16 vCPUs (AMD EPYC, Intel Xeon).", "rev-vdW-DF2 relaxation of a slab in our DFT code (64 atoms): 22 s on 16 vCPUs (AMD EPYC).", "rev-vdW-DF2 single point on a slab in our DFT code, with a search for lower electronic states, 3 runs (64 to 82 atoms): 13 to 591 s each on 16 vCPUs (AMD EPYC, Intel Xeon).", "r²SCAN+rVV10 single point on a slab in our DFT code, with a search for lower electronic states, 2 runs (64 to 82 atoms): 79 to 88 s each on 16 vCPUs (AMD EPYC).", "optB88-vdW single point on a slab in our DFT code, with a search for lower electronic states, 2 runs (64 to 82 atoms): 22 to 35 s each on 16 vCPUs (AMD EPYC).", "RPBE single point on a slab in our DFT code, with a search for lower electronic states, 2 runs (64 to 82 atoms): 19 to 26 s each on 16 vCPUs (AMD EPYC).", "searches for saddles and their ends with a learned potential, and not DFT (82 atoms): 25 s on one shared H100.", "rev-vdW-DF2 force constants of an adsorbate by finite differences in our DFT code, 3 runs (82 atoms): 754 to 1,305 s each on 16 vCPUs (AMD EPYC, Intel Xeon)."]}